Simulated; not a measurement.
{"formula": "HfGeO4", "space_group": "I4_1/a", "property": "formation and cohesive energy", "units": {"formation energy": "eV per atom", "cohesive energy": "eV per atom"}, "notes": ["The measured volume is a single paper's, mostly at room temperature, and other papers' can differ from it by 1 or 2%.", "These energies are for 0 K, without zero-point motion, and without spin–orbit coupling unless their method names it.", "The starting structure is a measured one from the Crystallography Open Database, with 12 atoms in the primitive cell.", "A method without structure_from relaxed the crystal itself. Its time sums all of its runs on this crystal, with any search of magnetic orders. A method with structure_from starts from that ground state, whose runs its time leaves out, and so does one with relaxed_again_from, which then relaxes the crystal by its own method. Runs on elements and free atoms, which many crystals share, are mostly left out too. Machines differ, so like runs' times can differ severalfold. K-points are counted before symmetry."], "notes_on_several_methods": [{"methods": ["r²SCAN", "r²SCAN+rVV10", "r²SCAN+rVV10, corrected for spin–orbit coupling", "r²SCAN, corrected for spin–orbit coupling"], "note": "In tests, the formation energies of hafnium's oxides and nitrides differed by up to 0.07 eV per atom between programs that used the same functional."}], "calculated": {"the local density approximation": [{"method": "LDA", "program": "our DFT code", "notes": ["Its PAW files were made for PBE, and in tests two programs' LDA formation energies typically differed by 0.01 eV per atom, and by 0.02 in oxides."], "values": {"formation energy": -2.96}, "volume_above_measured_percent": -3.2, "vCPU_hours": 0.047, "longest_run": "Our DFT code, LDA single point (12 atoms, 432 k-points): 9 s on 4 vCPUs (AMD EPYC)"}], "GGAs": [{"method": "BLYP", "program": "our DFT code", "values": {"formation energy": -2.578}, "volume_above_measured_percent": 5.9, "vCPU_hours": 0.043, "longest_run": "Our DFT code, BLYP single point with band energies (12 atoms, 75 k-points, bands at 80 k-points): 8 s on 4 vCPUs (AMD EPYC)"}, {"method": "PBE", "program": "our DFT code", "values": {"formation energy": -2.534}, "volume_above_measured_percent": 2.9, "vCPU_hours": 0.046, "longest_run": "Our DFT code, PBE single point with band energies (12 atoms, 75 k-points, bands at 80 k-points): 9 s on 4 vCPUs (AMD EPYC)"}, {"method": "PBEsol", "program": "our DFT code", "values": {"formation energy": -2.665}, "volume_above_measured_percent": -0.5, "vCPU_hours": 0.046, "longest_run": "Our DFT code, PBEsol single point (12 atoms, 432 k-points): 9 s on 4 vCPUs (AMD EPYC)"}, {"method": "revPBE", "program": "our DFT code", "values": {"formation energy": -2.354}, "volume_above_measured_percent": 4.7, "vCPU_hours": 0.041, "longest_run": "Our DFT code, revPBE single point with band energies (12 atoms, 75 k-points, bands at 80 k-points): 9 s on 4 vCPUs (AMD EPYC)"}, {"method": "RPBE", "program": "our DFT code", "values": {"formation energy": -2.336}, "volume_above_measured_percent": 5.4, "vCPU_hours": 0.042, "longest_run": "Our DFT code, RPBE single point with band energies (12 atoms, 75 k-points, bands at 80 k-points): 10 s on 4 vCPUs (AMD EPYC)"}], "GGAs with dispersion forces": [{"method": "BEEF-vdW", "program": "VASP 6.6.1", "values": {"formation energy": -2.553}, "volume_above_measured_percent": 3.4}, {"method": "optB86b-vdW", "program": "VASP 6.6.1", "values": {"formation energy": -2.769}, "volume_above_measured_percent": 0.7}, {"method": "optB88-vdW", "program": "VASP 6.6.1", "values": {"formation energy": -2.82}, "volume_above_measured_percent": 1.8}, {"method": "PBE+D3", "program": "our DFT code", "values": {"formation energy": -2.624}, "volume_above_measured_percent": 1.3, "vCPU_hours": 0.044, "longest_run": "Our DFT code, PBE+D3 single point (12 atoms, 288 k-points): 8 s on 4 vCPUs (AMD EPYC)"}, {"method": "rev-vdW-DF2", "program": "VASP 6.6.1", "values": {"formation energy": -2.745}, "volume_above_measured_percent": 1.0}, {"method": "revPBE+D3", "program": "our DFT code", "values": {"formation energy": -2.538}, "volume_above_measured_percent": 1.5, "vCPU_hours": 0.048, "longest_run": "Our DFT code, revPBE+D3 relaxation (12 atoms, 75 k-points, 6 steps): 8 s on 4 vCPUs (AMD EPYC)"}, {"method": "rVV10", "program": "VASP 6.6.1", "values": {"formation energy": -2.735}, "volume_above_measured_percent": 4.2}, {"method": "vdW-DF-cx", "program": "VASP 6.6.1", "values": {"formation energy": -2.73}, "volume_above_measured_percent": -0.2}, {"method": "vdW-DF2", "program": "VASP 6.6.1", "values": {"formation energy": -2.753}, "volume_above_measured_percent": 8.1}, {"method": "vdW-DF3-opt2", "program": "VASP 6.6.1", "values": {"formation energy": -2.786}, "volume_above_measured_percent": 0.6}], "meta-GGAs": [{"method": "LAK", "program": "VASP 6.6.1", "values": {"formation energy": -2.851}, "volume_above_measured_percent": 2.2}, {"method": "MS2", "program": "VASP 6.6.1", "values": {"formation energy": -2.689}, "volume_above_measured_percent": -0.8}, {"method": "revTPSS", "program": "VASP 6.6.1", "notes": ["In our tests this functional took one or more elements, which it isn't run on, to energies that seem too low by over 0.1 eV per atom. A compound could do the same."], "values": {"formation energy": -2.628}, "volume_above_measured_percent": 0.9}, {"method": "r²SCAN", "program": "our DFT code", "values": {"formation energy": -2.828, "cohesive energy": 6.43}, "volume_above_measured_percent": -0.1, "vCPU_hours": 0.069, "longest_run": "Our DFT code, r²SCAN single point (12 atoms, 432 k-points): 16 s on 4 vCPUs (Intel Xeon)"}, {"method": "r²SCAN", "program": "VASP 6.6.1", "values": {"formation energy": -2.837, "cohesive energy": 6.42}, "volume_above_measured_percent": -0.2}, {"method": "r²SCAN+D3", "program": "our DFT code", "values": {"formation energy": -2.873}, "volume_above_measured_percent": -0.8, "vCPU_hours": 0.057, "longest_run": "Our DFT code, r²SCAN+D3 single point (12 atoms, 432 k-points): 10 s on 4 vCPUs (AMD EPYC)"}, {"method": "r²SCAN+D4", "program": "our DFT code", "values": {"formation energy": -2.884}, "volume_above_measured_percent": -0.7, "vCPU_hours": 0.058, "longest_run": "Our DFT code, r²SCAN+D4 single point (12 atoms, 432 k-points): 11 s on 4 vCPUs (AMD EPYC)"}, {"method": "r²SCAN+rVV10", "program": "our DFT code", "values": {"formation energy": -2.904, "cohesive energy": 6.59}, "volume_above_measured_percent": -0.8, "vCPU_hours": 0.066, "longest_run": "Our DFT code, r²SCAN+rVV10 single point (12 atoms, 432 k-points): 12 s on 4 vCPUs (Intel Xeon Platinum 8488C)"}, {"method": "SCAN", "program": "VASP 6.6.1", "values": {"formation energy": -2.802}, "volume_above_measured_percent": -0.8}, {"method": "r²SCAN+rVV10, corrected for spin–orbit coupling", "program": "our DFT code", "structure_from": "r²SCAN+rVV10", "spin_orbit_shift_from": {"formation energy": "r²SCAN+rVV10+SOC in our DFT code"}, "values": {"formation energy": -2.901}, "vCPU_hours": 0.016, "longest_run": "Our DFT code, r²SCAN+rVV10+SOC single point with band energies (12 atoms, 4×4×4 k-mesh, bands at 11 k-points): 14 s on 4 vCPUs (Intel Xeon 6975P-C)"}, {"method": "r²SCAN, corrected for spin–orbit coupling", "program": "our DFT code", "structure_from": "r²SCAN", "spin_orbit_shift_from": {"formation energy": "r²SCAN+SOC in our DFT code"}, "values": {"formation energy": -2.824}, "vCPU_hours": 0.023, "longest_run": "Our DFT code, r²SCAN+SOC single point with band energies (12 atoms, 4×4×4 k-mesh, bands at 11 k-points): 21 s on 4 vCPUs (AMD EPYC 9R45)"}], "hybrid functionals": [{"method": "B3LYP", "program": "our DFT code", "values": {"formation energy": -2.755}, "volume_above_measured_percent": 2.4, "vCPU_hours": 0.3, "longest_run": "Our DFT code, B3LYP relaxation (12 atoms, 32 k-points, 5 steps): 31 s on 16 vCPUs (Intel Xeon)"}, {"method": "HSE06", "program": "our DFT code", "values": {"formation energy": -2.683}, "volume_above_measured_percent": -0.3, "vCPU_hours": 0.67, "longest_run": "Our DFT code, HSE06 relaxation (12 atoms, 32 k-points, 4 steps): 93 s on 16 vCPUs (Intel Xeon)"}, {"method": "HSE06+D3", "program": "our DFT code", "values": {"formation energy": -2.764}, "volume_above_measured_percent": -2.0, "vCPU_hours": 0.32, "longest_run": "Our DFT code, HSE06+D3 relaxation (12 atoms, 32 k-points, 4 steps): 46 s on 16 vCPUs (Intel Xeon)"}, {"method": "HSEsol", "program": "our DFT code", "values": {"formation energy": -2.797}, "volume_above_measured_percent": -2.5, "vCPU_hours": 0.79, "longest_run": "Our DFT code, HSEsol relaxation (12 atoms, 32 k-points, 6 steps): 2.0 min on 16 vCPUs (AMD EPYC)"}, {"method": "PBE0", "program": "our DFT code", "values": {"formation energy": -2.696}, "volume_above_measured_percent": -0.3, "vCPU_hours": 0.29, "longest_run": "Our DFT code, PBE0 relaxation (12 atoms, 32 k-points, 4 steps): 26 s on 16 vCPUs (Intel Xeon)"}, {"method": "r²SCAN0", "program": "our DFT code", "values": {"formation energy": -2.892}, "volume_above_measured_percent": -1.8, "vCPU_hours": 0.48, "longest_run": "Our DFT code, r²SCAN0 relaxation (12 atoms, 32 k-points, 5 steps): 69 s on 16 vCPUs (Intel Xeon)"}, {"method": "r²SCANh", "program": "our DFT code", "values": {"formation energy": -2.854}, "volume_above_measured_percent": -0.8, "vCPU_hours": 0.29, "longest_run": "Our DFT code, r²SCANh relaxation (12 atoms, 32 k-points, 5 steps): 27 s on 16 vCPUs (AMD EPYC)"}, {"method": "HSE06, corrected for spin–orbit coupling", "program": "our DFT code", "structure_from": "HSE06", "spin_orbit_shift_from": {"formation energy": "r²SCAN+SOC in our DFT code"}, "values": {"formation energy": -2.68}, "vCPU_hours": 0.35, "longest_run": "Our DFT code, HSE06+SOC single point with band energies (12 atoms, 32 k-points, bands at 2 k-points): 62 s on 16 vCPUs (AMD EPYC)"}]}, "without_a_value": [{"methods": ["AM05 in VASP"], "why": "It ran, and gave no value of this that we count. Its report says: Elemental O couldn't be calculated in AM05, so there is no formation energy."}, {"methods": ["OFR2 in VASP"], "why": "Our set-up doesn't run it."}]}